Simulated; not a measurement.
{"formula": "LiH", "space_group": "Fm-3m", "property": "the electronic and static permittivities, Born charges and optical vibrations at Γ", "method": {"name": "the dielectric response, starting from the crystal as relaxed in PBE+D3", "program": "our DFT code", "run_in": "PBE+D3", "as_run": ["Our DFT code calculated the response to a field and the vibrations at Γ by perturbation theory in PBE+D3, for the relaxed crystal. The k-mesh may be coarse for the vibrations. It wasn't refined further, since a small error in their forces would change the static permittivity by under 4%."], "by_quantity": ["birefringence: PBE+D3, of the electrons alone, at long wavelengths; in size", "refractive index: PBE+D3, of the electrons alone, at long wavelengths"], "in_general": "Perturbation theory gives the electronic permittivity and, except in most magnets, the Born charges. Where it can't take the ground state's functional, another stands in. Harmonic vibrations give the ions' part. Against measurements, r²SCAN's electronic permittivity was typically 5% off (HSE06's 2%), at worst 31% high or 66% low, and the top frequency 3%. Across 120 crystals, r²SCAN's static permittivity was typically 4% off below 20, and 21% above. Our DFT code gives the electrons' response and force constants. A repeat uses VASP. Our own scripts take slopes where runs give only forces or Berry phases, impose symmetry and sum rules, find the modes, and apply Gonze and Lee's formulas."}, "caution": "Some of these results are doubtful; see the notes after them.", "structure": {"cell": {"a": 3.878}, "sites": [["Li", "4a", 0, 0, 0], ["H", "4b", 0.5, 0.5, 0.5]], "relaxed_in": "PBE+D3", "starting_structure": "a measured one, of the deuterated compound, from the Crystallography Open Database"}, "values": {"electronic_permittivity": 4.56, "static_permittivity": 12.9, "refractive_index": 2.136, "birefringence": 0, "lowest_optical_vibration_at_Γ_in_cm⁻¹": 682, "highest_vibration_at_Γ_without_the_longitudinal_shift_in_cm⁻¹": 682, "highest_vibration_at_Γ_with_the_longitudinal_shift_in_cm⁻¹": 1149}, "notes_on_the_results": {"notes": ["Our DFT code calculated the response to a field and the vibrations at Γ by perturbation theory in PBE+D3, for the relaxed crystal. The k-mesh may be coarse for the vibrations. It wasn't refined further, since a small error in their forces would change the static permittivity by under 4%.", "Electronic permittivity ε∞, with the ions held: 4.56. Well below the gap and above the vibrations, the mean gives a refractive index of 2.136.", "Born charges in e, as means over directions: Li +1.01, H −1.01.", "Static permittivity, with the ions free and the cell held: 12.9. The ions' part comes from the vibration at 682 cm⁻¹, whose kinetic energy is 87% H and 13% Li.", "Optical vibrations at Γ, without the longitudinal shift, in cm⁻¹: 682* (×3). Those marked * are infrared-active. With the field that a long polar wave brings, the highest frequency in any direction is 1149 cm⁻¹."]}, "run_times": {"this_calculation": ["Our DFT code, PBE+D3 DFPT Γ-point phonons, permittivity and Born charges with their ground state (2 atoms, 10×10×10 k-mesh, 12×12×12 k-mesh for the field's response in a reduced basis): 3 s on 4 vCPUs (Intel Xeon)."]}}